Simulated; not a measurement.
{"film": "amorphous In–Zn oxide (In:Zn = 1:1)", "defect": "an oxygen vacancy", "method": "Plane-wave PAW DFT in VASP 6.6.1, with the potentials In_d, Ga_d_GW, Zn, O and H, at 450 eV, in a periodic amorphous cell of about 72 metal atoms, made self-consistent at the one k-point (¼, ¼, ¼). Each run begins with a rough one in PBEsol, which in a charged cell gives a BRMIX warning, as it starts from neutral atoms. Every run is a single point at a structure that r²SCAN relaxed in our DFT code, in a cell that a learned potential had quenched. A defect's structure is a minimum from a search about one site. It needn't be the lowest there, nor its charge the stable one. The cell has one defect for about 100 O, and a uniform background cancels any charge. Its O are matched to the perfect film's by the least movement, which also names any vacant site, and a distance from the defect is from the nearest of that site and its H. The O K edge is the absorption of X-rays by one O's 1s electron, in the dipole approximation, as the mean of three polarisations. The cell is made self-consistent, without spin, with a whole 1s electron or half of one taken from that O and from the cell, in the meta-GGA r²SCAN or LAK. With that density held, the empty levels are found at four special k-points. A line's energy is its level, plus the cost in total energy of the whole hole in the same functional, plus one constant for each method, which puts crystalline ZnO's highest peak at 537.6 eV, the median of seven published spectra, which span 1.1 eV. Lines are Gaussians, 1 eV wide at half height, and there are no vibrations or excitations of a second electron. Everything is for 528 to 548 eV. The edge is where the cross-section first reaches 0.25 Mb, the mean energy is weighted by it, and a peak is a maximum that stands out by 3% of the highest. An initial-state shift is the depth of r²SCAN's 1s level with no hole, less the mean in the perfect cell. For that, the levels of the half of the atoms that lie furthest from the defect are aligned with the perfect cell's. The O is the hydroxyl's, or at a vacancy the one within 4 Å whose level the vacancy changes most, up or down. It's compared with the O at the same site of the perfect film. A film's spectrum would be the mean over all its O. The initial-state shifts aren't corrected for the charged defect's periodic images or background. In, Ga and Zn count as bonded to O within 2.65, 2.35 and 2.5 Å, and to H within 2.45, 2.2 and 2.25, and H to O within 1.3.", "film's_making": "The film is modelled by 7 cubic, periodic and stoichiometric cells of 162 atoms, with no surface and no hydrogen of their own. A learned potential cooled each from a melt, at 10 K/ps from 1,900 to 700 K, at no pressure. 5 more of this film's cells were dropped for beginning to crystallise. r²SCAN relaxed the cells to zero pressure, though a cube keeps a shear stress of about 1 GPa, and aged them: it put a vacancy (neutral, and +2) or a proton at each O, or a hydride beside each metal atom, relaxed, undid that and relaxed again, and kept any form that was over 0.04 eV lower with no O–O or metal–metal bond. A wider search can still find lower ones. A sputtered or ALD film isn't made so, and its structure may differ.", "known_errors": "At three sites in r²SCAN with a whole hole, a 3×3×3 mesh in place of the four k-points changed the cross-section by 1% on average, and moved the edge and peaks by at most 0.1 eV, though a faint peak can come or go. No larger cell was tried, and no second code has repeated a spectrum.", "lab_check": "Six measured peaks of crystalline β-Ga₂O₃, In₂O₃ and Mg(OH)₂ were compared with our nearest ones. On the scale that we had fixed beforehand, from the highest peaks of ZnO and MgO, r²SCAN's with a whole hole were 1.0 eV off on average, or 30% of the peaks' spacing, which misses our bar of 15%. That matched different peaks of MgO, so after seeing the spectra we set the scale here on ZnO alone. On it the miss is 0.5 eV (15%) with a whole hole in either functional, which is no fresh test. Half a hole does as well on the oxides, but gives no separate first peak in the hydroxide. The heights weren't checked, and we found no measured spectrum of a film like these or of a defect.", "series": "O K edges: oxygen vacancies in amorphous In–Zn oxide (In:Zn = 1:1)", "cell": {"name": "cell 3, site 123", "atoms_with_no_defect": "In36 Zn36 O90", "side_Å": 12.68, "film's_density_g/cm³": 6.32}, "charge": "+2", "metals_about_the_vacant_site_in_the_perfect_film": "InZn3", "atoms_within_4_Å_of_the_defect_or_described_below,_by_their_numbers_in_this_cell,_xyz_in_Å": "the vacant site: 0.00 0.00 0.00; Zn 40: 1.11 -0.57 1.89; Zn 49: -0.16 -2.25 -0.36; Zn 62: 1.94 1.50 -0.31; In 19: -1.36 1.68 1.23; O 120: 0.78 2.27 1.02; O 118: -0.57 0.26 2.61; O 76: 2.53 -1.15 0.60; O 112: 1.13 -1.85 -1.91; O 82: 0.41 -2.36 1.68; Zn 38: -2.85 -0.43 -0.81; O 83: -2.08 -2.17 -0.60; O 132: -2.98 0.32 1.01; O 103: 1.11 2.32 -1.96; O 98: -1.55 2.86 -0.49; O 125: -2.33 0.65 -2.30; In 27: -0.87 2.13 -2.50; O 100: 3.22 0.59 -1.42; In 18: 3.19 -1.56 -1.36; In 28: -2.55 -0.64 2.88; O 136: -0.02 0.40 -3.89", "O": "atom 82", "is": "the most changed O within 4 Å", "neighbours_(and_how_many_O_each_metal_has)": "Zn at 1.93 Å (4 O), In at 2.08 Å (5 O), Zn at 2.12 Å (4 O), In at 2.24 Å (6 O)", "from_the_defect_Å": 2.93, "in_the_perfect_film": "Zn at 1.93 Å (5 O), In at 1.99 Å (5 O), In at 2.11 Å (6 O)", "moved_from_there_Å": 0.36, "initial-state_shift_in_r²SCAN_eV": 0.21, "of_which_the_change_from_the_perfect_film_eV": 0.99, "absorption_in_the_perfect_film": {"cross-section_in_Mb_at_every_0.5_eV_from_528_eV": {"r²SCAN, whole hole": "0.00 0.00 0.00 0.01 0.03 0.07 0.15 0.28 0.43 0.55 0.64 0.73 0.75 0.63 0.61 0.70 0.74 0.78 0.80 0.80 0.80 0.78 0.68 0.57 0.51 0.52 0.56 0.52 0.40 0.31 0.27 0.26 0.26 0.27 0.29 0.32 0.36 0.39 0.40 0.37 0.35", "r²SCAN, half a hole": "0.00 0.00 0.01 0.03 0.06 0.11 0.21 0.32 0.42 0.53 0.69 0.83 0.74 0.60 0.63 0.71 0.79 0.87 0.90 0.94 1.01 0.99 0.86 0.71 0.69 0.74 0.74 0.64 0.48 0.38 0.34 0.33 0.32 0.31 0.33 0.37 0.41 0.44 0.41 0.39 0.40", "LAK, whole hole": "0.00 0.00 0.00 0.01 0.04 0.08 0.16 0.30 0.44 0.54 0.63 0.73 0.71 0.59 0.59 0.69 0.74 0.76 0.77 0.76 0.77 0.75 0.64 0.55 0.49 0.51 0.55 0.52 0.40 0.30 0.26 0.25 0.26 0.26 0.28 0.31 0.35 0.39 0.40 0.37 0.35"}, "peaks_in_eV_(and_Mb)": {"r²SCAN, whole hole": "533.8 (0.76), 537.1 (0.81), 541.0 (0.56), 546.9 (0.40)", "r²SCAN, half a hole": "533.5 (0.83), 538.1 (1.02), 540.8 (0.75), 546.4 (0.44)", "LAK, whole hole": "533.7 (0.75), 538.1 (0.77), 541.1 (0.55), 546.9 (0.40)"}, "edge_eV": {"r²SCAN, whole hole": 531.39, "r²SCAN, half a hole": 531.17, "LAK, whole hole": 531.32}, "mean_energy_eV": {"r²SCAN, whole hole": 538.45, "r²SCAN, half a hole": 538.58, "LAK, whole hole": 538.43}}, "absorption_with_the_defect": {"cross-section_in_Mb_at_every_0.5_eV_from_528_eV": {"r²SCAN, whole hole": "0.00 0.00 0.00 0.00 0.00 0.03 0.11 0.30 0.54 0.74 0.79 0.77 0.84 0.87 0.77 0.66 0.64 0.61 0.62 0.66 0.64 0.57 0.52 0.50 0.52 0.53 0.54 0.54 0.53 0.51 0.46 0.41 0.41 0.39 0.38 0.38 0.40 0.39 0.38 0.38 0.38", "r²SCAN, half a hole": "0.00 0.00 0.00 0.01 0.03 0.08 0.18 0.34 0.55 0.72 0.77 0.87 0.99 0.96 0.85 0.83 0.75 0.73 0.78 0.79 0.73 0.66 0.62 0.62 0.63 0.64 0.65 0.65 0.65 0.62 0.55 0.52 0.49 0.45 0.44 0.46 0.46 0.43 0.42 0.43 0.45", "LAK, whole hole": "0.00 0.00 0.00 0.00 0.01 0.04 0.15 0.36 0.57 0.71 0.73 0.75 0.84 0.86 0.75 0.63 0.60 0.58 0.60 0.63 0.61 0.54 0.50 0.48 0.49 0.50 0.51 0.52 0.52 0.51 0.46 0.40 0.39 0.38 0.37 0.37 0.38 0.37 0.37 0.38 0.38"}, "peaks_in_eV_(and_Mb)": {"r²SCAN, whole hole": "534.4 (0.87), 537.6 (0.66), 541.4 (0.54)", "r²SCAN, half a hole": "534.2 (1.00), 537.3 (0.80), 540.9 (0.65)", "LAK, whole hole": "534.3 (0.86), 537.6 (0.64), 541.5 (0.52)"}, "edge_eV": {"r²SCAN, whole hole": 531.39, "r²SCAN, half a hole": 531.23, "LAK, whole hole": 531.26}, "mean_energy_eV": {"r²SCAN, whole hole": 538.61, "r²SCAN, half a hole": 538.69, "LAK, whole hole": 538.56}}, "change_from_the_perfect_film_eV": {"edge": {"r²SCAN, whole hole": 0.0, "r²SCAN, half a hole": 0.06, "LAK, whole hole": -0.07}, "mean energy": {"r²SCAN, whole hole": 0.16, "r²SCAN, half a hole": 0.11, "LAK, whole hole": 0.13}}, "run_times": ["r²SCAN ground state, with core levels and field gradients, in VASP, 2 runs (161 to 162 atoms): 647 to 900 s each on 16 vCPUs (AMD EPYC).", "r²SCAN single point with a core hole, and its absorption at that density, in VASP, 2 runs (161 to 162 atoms): 1,968 to 2,364 s each on 16 vCPUs (AMD EPYC).", "r²SCAN single point with half a core hole, and its absorption at that density, in VASP, 2 runs (161 to 162 atoms): 1,887 to 2,517 s each on 16 vCPUs (AMD EPYC, Intel Xeon).", "LAK single point with a core hole, and its absorption at that density, in VASP, 2 runs (161 to 162 atoms): 1,671 to 2,469 s each on 16 vCPUs (AMD EPYC).", "LAK ground state, with core levels and field gradients, in VASP, 2 runs (161 to 162 atoms): 721 to 1,051 s each on 16 vCPUs (Intel Xeon)."]}